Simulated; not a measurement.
{"formula": "CoZrF6", "space_group": "R-3", "property": "band gap", "method": {"name": "HSE06, without phonons or spin–orbit coupling", "program": "dft", "known_error": "In our tests on 44 magnetic insulators of 3d metals, HSE06 missed the measured gap, mostly an edge of absorption, by 0.7 eV on average, and was usually too wide."}, "notes": ["Whether the gap is direct is judged in the zone of the magnetic cell, which is twice as large as the crystal's primitive cell and folds its bands.", "Excitations within a partly filled d shell can absorb light far below this gap.", "The remaining notes are on the crystal's structure and ground state.", "r²SCAN+U can choose the wrong magnetic order, or give one to a crystal that really has none."], "caution": "The crystal's structure or ground state is in some doubt; see the notes after the results.", "structure": {"cell": {"a": 5.483, "c": 13.909}, "sites": [["Co", "3a", 0, 0, 0], ["Zr", "3b", 0, 0, 0.5], ["F", "18f", -0.0773, 0.2589, 0.9169]], "relaxed_in": "r²SCAN+U (U = 2.3 eV on Co)", "starting_structure": "a calculated one from the Open Quantum Materials Database"}, "values": {"band_gap_eV": 5.11, "gap_type": "indirect", "least_direct_gap_eV": 5.19, "sizes_of_the_largest_moments_within_atomic_spheres_μB": {"Co": 2.67}}, "ground_state": {"method": "r²SCAN+U", "program": "dft", "energy_above_hull_meV_per_atom": 21, "band_gap_eV": 4.0, "magnetic_order": "antiferromagnetic"}, "notes_on_the_results": {"notes": ["The remaining notes are on the crystal's structure and ground state.", "The crystal's relaxation moved far from the starting structure."]}, "run_times": {"this_property": ["HSE06 single point with band energies (16 atoms, 24 k-points, bands at 4 k-points, spin-polarised): 2.8 min on 16 vCPUs (Intel Xeon)."]}}